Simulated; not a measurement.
{"formula": "Mn2GaCr3Se8", "space_group": "R-3m", "property": "magnetic ground state among collinear orders", "method": {"name": "r²SCAN", "program": "dft", "known_error": "On insulators without a U in our tests, it told rightly whether a magnet has a net moment or is an antiferromagnet in 124 of 135, missed measured ordered moments by 0.4 μB on average, and gave an order to 9 of 22 that really have none. Its competing phases and elements may have used one too. Put on one zero, their energies agreed within 0.13 meV per atom in nine of ten, but about one magnetic run in fifty ended in another state."}, "notes": ["The moments are spins alone, and a site's is that within a sphere whose radius is about 0.4 of its atom's shortest bond.", "A label such as Se1 counts that element's sites, in the structure's order."], "caution": "Some of these results are doubtful; see the notes after them.", "structure": {"cell": {"a": 7.552, "c": 18.51}, "sites": [["Mn", "6c", 0, 0, 0.3757], ["Ga", "3a", 0, 0, 0], ["Cr", "9d", 0.5, 0, 0.5], ["Se", "6c", 0, 0, 0.2387], ["Se", "18h", 0.1536, 0.8464, 0.0881]], "relaxed_in": "r²SCAN", "starting_structure": "a calculated one, made by putting other elements into a structure from the Materials Project or the Crystallography Open Database and relaxing it with the learned potential PET-OMat"}, "values": {"magnetic_order": "antiferromagnetic", "kind_of_order_is_decided_in_this_method": true, "net_moment_μB_per_formula_unit": 0.0, "site_moments_μB": {"Mn": [4.22, -4.22], "Cr": [2.97, -2.97], "Se1": [0.1, -0.1], "Se2": [0.07, -0.07]}, "list_of_orders": [{"order": "the ground state's order (spins opposed in none of the Cr–Cr pairs at 3.78 Å and 1/3 of the Cr–Mn pairs at 4.43 Å)", "energy_meV_per_magnetic_atom": -1.6}, {"order": "parallel spins", "energy_meV_per_magnetic_atom": 0}, {"order": "spins opposed in none of the Cr–Cr pairs at 3.78 Å and half of the Cr–Mn pairs at 4.43 Å", "energy_meV_per_magnetic_atom": 11.2}, {"order": "Cr opposed to Mn (spins opposed in none of the Cr–Cr pairs at 3.78 Å and all of the Cr–Mn pairs at 4.43 Å)", "energy_meV_per_magnetic_atom": 38}]}, "ground_state": {"method": "r²SCAN", "program": "dft", "energy_above_hull_meV_per_atom": 32}, "notes_on_the_results": {"notes": ["By their coarse meshes of k-points, the list's energies can be several meV off.", "Spins are parallel out to 4.42 Å, and opposed in all of the Cr–Mn pairs at 4.44 Å and in none of the Mn–Mn pairs at 4.60 Å. The spins form (001) layers 1.6 to 2.3 Å apart, three up and three down.", "This is the lowest state found from 11 collinear starts. The list's distances and energies, per Mn or Cr atom, are from rougher runs with fewer k-points, on the structure relaxed from parallel spins. With the two compared states relaxed and with the full k-points, this state lies 2.7 meV per Mn or Cr atom below parallel spins. The list leaves out further states, from +21 up. In the list, the state at 0 is a metal.", "Without a U, the gap in r²SCAN of a compound with moments on an open d shell can be several times too narrow."]}}